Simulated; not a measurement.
{"formula": "CsCd4As3", "space_group": "R-3m", "property": "optical response and colour of a metal", "method": {"name": "r²SCAN+rVV10", "program": "dft", "known_error": "In our tests on 21 metals, its reflectance near 633 nm missed the measured one by 4 percentage points in the median, but by 19 to 28 in copper, TiN and AuAl₂, and in an earlier test by 38 in VN."}, "notes": ["The spectrum is that of independent particles, without local fields or spin–orbit coupling. The free electrons' damping isn't calculated, but taken as 0.1 eV. The transitions between bands are smeared by 0.1 eV, and their lifetimes, which would smooth peaks and dips, are left out.", "A reflectance is a flat surface's at normal incidence, and the colour is that of its mirror reflection in daylight. They and ε are means over polarisations. The film is free-standing and has that mean ε, and the sunlight is AM1.5G. The sphere is far smaller than the wavelength, and a value for a range is a mean over photon energy. The dip is the lowest clear local minimum from 390 to 750 nm, and its place is only rough."], "caution": "Some of these results are doubtful; see the notes after them.", "values": {"unscreened_plasma_energy_of_free_electrons_eV": null, "polarisation_of_plasmon_and_onset": "none, as they are those of the mean ε", "lowest_plasmon_eV": null, "interband_onset_eV": null, "reflectance_percent": {"450 nm": 41, "550 nm": 32, "633 nm": 33, "650 nm": 34}, "permittivity_at_633_nm": {"ε1": 8.9, "ε2": 7.8}, "dip_in_reflectance": {"wavelength_nm": 560, "reflectance_percent": 32}, "interband_ε2": {"0.5 eV": 1.3, "0.75 eV": 1.6, "1 eV": 2.9, "1.25 eV": 4.4, "1.5 eV": 8.5, "2 eV": 7.4, "3 eV": 17, "5 eV": 7.7}, "colour_CIELAB": {"L*": 64, "a*": 5, "b*": -10, "C*": 11}, "sunlight_absorbed_by_an_opaque_piece_percent": 63, "daylight_through_a_10_nm_film_percent": 48, "width_of_hyperbolic_range_eV": 0.0, "absorption_of_a_small_sphere_in_water_um2_per_um3": {"400 to 700 nm": 7.6, "700 to 1350 nm": 2.5}, "mean_interband_ε2_from_800_to_2500_nm": 3.5}, "structure": {"cell": {"a": 4.489, "c": 38.111}, "sites": [["Cs", "3a", 0, 0, 0], ["Cd", "6c", 0, 0, 0.1964], ["Cd", "6c", 0, 0, 0.4164], ["As", "3b", 0, 0, 0.5], ["As", "6c", 0, 0, 0.2659]], "relaxed_in": "r²SCAN+rVV10", "starting_structure": "a calculated one from the Open Quantum Materials Database"}, "ground_state": {"method": "r²SCAN+rVV10", "program": "dft", "energy_above_hull_meV_per_atom": 16, "magnetic_order": "none"}, "notes_on_the_results": {"notes": ["In this method it is a semimetal, whose few free carriers depend on how the Fermi level is smeared. Their plasma energy comes out about 0.4 eV (0.5 across c and 0.1 along c), which is too rough to count as a value, and the plasmon gets none either.", "Up to 8 eV, the mean ε₂ of the transitions between bands has local peaks of 11 at 1.7 eV, 17 at 3.0 eV and 16 at 4.0 eV. It is already over 1 at 0.3 eV, the lowest energy that is looked at, so no onset is given.", "Between 0.5 and 5 eV, a small sphere of it in water absorbs with its most prominent peak at 1.94 eV, where its cross-section for each volume is 7.6 μm² per μm³ and ε is 8.0 + 8.6i for the polarisation that absorbs most. By 5 eV that cross-section has risen further, to 68. The sphere's plasmon needs ε₁ near −3.5 and a small ε₂.", "From 4.03 eV to 4.12 eV, ε₁ is negative for one polarisation and positive for another. But to count as hyperbolic it has to be larger in size than ε₂ in both, and no such range is 0.05 eV wide. Within that stretch it comes nearest at 4.06 eV, where ε is 1.0 + 13i across c and −1.6 + 22i along c.", "The remaining notes are on the crystal's structure and ground state.", "The crystal lies 16 meV per atom above another structure of this formula, a measured one (COD 4326065) in space group P4/mmm.", "The ground state's bands, in r²SCAN+rVV10, touch or overlap only slightly, and that functional can close a real gap."]}, "run_times": {"this_property": ["r²SCAN+rVV10 single point with independent-particle optics (8 atoms, 338 k-points, 169-point k-mesh for the optics, 129 bands, k·p interpolation between the k-points): 93 s on 4 vCPUs (Intel Xeon)."]}}